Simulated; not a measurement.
{"formula": "ErCoSi", "space_group": "Pnma", "property": "plasma frequency and Fermi velocity", "method": {"name": "r²SCAN", "program": "Our DFT code and BoltzTraP2 26.3.1", "known_error": "In our tests on 28 metals, its plasma frequencies missed the measured ones by 13% in the median and were mostly too high, most of all in the magnets Fe and FeSn, at 1.7 and 2.6 times the measured."}, "notes": ["BoltzTraP2 interpolated the bands from 793 irreducible k-points. The sums over the Fermi surface are at 300 K, without spin–orbit coupling. The plasma frequency is Drude's, unscreened. All electrons are taken to have one mean free path λ, which isn't calculated. Correlations that make electrons heavier are left out.", "These are the figures of the magnetic order that is given, and can change much with that order.", "The remaining notes are on the crystal's structure and ground state.", "A real form can lie above another if it is made at high pressure or temperature. DFT can also misrank two forms, as r²SCAN puts rutile above anatase, and hcp Co above bcc.", "Er is calculated as trivalent, with its 4f electrons held in the core, so their moment and levels are left out. Its PAW file is pslibrary's, regenerated with an added f projector that was set by agreement with VASP.", "r²SCAN puts the magnetic metals Cr, Fe and Co too low in energy beside many of their compounds, so one that has been made can seem unstable, most of all where that element is among its competing phases.", "r²SCAN can give a metal moments that are too large, or that the real one lacks, and can choose the wrong order."], "caution": "The crystal's structure or ground state is in some doubt; see the notes after the results.", "structure": {"cell": {"a": 6.807, "b": 4.165, "c": 6.856}, "sites": [["Er", "4c", 0.019, 0.25, 0.1929], ["Co", "4c", 0.3473, 0.25, 0.9322], ["Si", "4c", 0.1957, 0.25, 0.6042]], "relaxed_in": "r²SCAN", "starting_structure": "a calculated one from the Materials Project"}, "values": {"plasma_frequency_eV": 2.29, "rms_fermi_velocity_1e5_m_per_s": 2.23, "resistivity_times_mean_free_path_1e-16_ohm_m2": 22.4, "lowest_plasma_frequency_eV": 1.79, "highest_plasma_frequency_eV": 2.79, "resistivity_times_mean_free_path_along_best_axis_1e-16_ohm_m2": 15.4, "resistivity_times_mean_free_path_along_worst_axis_1e-16_ohm_m2": 34.0}, "ground_state": {"method": "r²SCAN", "program": "our DFT code", "energy_above_hull_meV_per_atom": 17, "magnetic_order_without_4f_moments": "antiferromagnetic"}, "notes_on_the_results": {"notes": ["The plasma frequency is 2.79 eV along b, 2.17 along c and 1.79 along a, with a root mean square of 2.29. On their own k-mesh, these sums have 0.65 states per eV and atom at the Fermi level.", "The resistivity times λ is 15.4 × 10⁻¹⁶ Ω m² along b, 25.5 along c and 34.0 along a, with a harmonic mean of 22.4.", "The remaining notes are on the crystal's structure and ground state.", "The crystal lies 17 meV per atom above another structure of this formula, one built by analogy with a form of TbCoSi, in space group P4/nmm."]}, "run_times": {"this_property": ["Our DFT code, r²SCAN single point with band energies, 6 runs (12 atoms, 450 k-points, spin-polarised): from 28 s (bands at 117 k-points) to 44 s (bands at 320 k-points) on 16 vCPUs (AMD EPYC), summing to 3.8 min.", "BoltzTraP2, band interpolation and Boltzmann transport, 3 runs (12 atoms, 10 bands): from 4 s (117 irreducible k-points) to 6 s (793 irreducible k-points) on 4 vCPUs (AMD EPYC), summing to 14 s.", "Together these used 62 vCPU-minutes."]}}